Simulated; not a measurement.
{"formula": "HfNb2C2", "space_group": "Immm", "property": "pair of antisites", "of": {"defect": "Hf and Nb on each other's sites", "charge": 0}, "method": {"name": "r²SCAN supercell, relaxed in a fixed cell", "program": "dft", "known_error": "It wasn't checked against measurement; in our tests larger cells changed it by up to 0.52 eV, and may change it by more where the two atoms aren't neighbours or leave their sites."}, "notes": ["Two nearby atoms of unlike elements, from among Hf and Nb, were exchanged in a supercell of 50 atoms that repeats every 9.3 Å, and all atoms were relaxed in the fixed cell.", "The values leave out spin–orbit coupling."], "values": {"energy_to_exchange_two_nearby_atoms_eV": 0.48}, "structure": {"cell": {"a": 3.224, "b": 4.368, "c": 9.864}, "sites": [["Hf", "2a", 0, 0, 0], ["Nb", "4i", 0, 0, 0.3148], ["C", "4j", 0.5, 0, 0.1655]], "relaxed_in": "r²SCAN", "starting_structure": "a calculated one from the Alexandria database"}, "ground_state": {"method": "r²SCAN", "program": "dft", "energy_above_hull_meV_per_atom": 45, "magnetic_order": "none"}, "notes_on_the_results": {"notes": ["The cheapest pair is Hf–Nb (3.27 Å), whose exchange takes 0.48 eV.", "The mean distance to the atoms that were nearest to each site goes from 2.29 to 2.27 Å with Nb on Hf's site (4 C) and from 2.19 to 2.24 Å with Hf on Nb's site (4 C).", "A learned potential (PET-OMat) gave DFT its first guesses, and found no other low minimum by pushing the atoms around this pair, leaving aside any in which it goes back. Also relaxed: Hf–Nb (3.11 Å), 0.04 eV higher."]}, "run_times": {"this_property": ["The learned potential PET-OMat, relaxations of a supercell with an antisite pair (50 atoms, 2 defect positions): 36 s on 16 vCPUs (AMD EPYC).", "r²SCAN relaxation in a fixed cell, 3 runs (50 atoms, 3×3×3 k-mesh, 4 steps): 5 s each on one H100 GPU, summing to 15 s.", "r²SCAN single point, 3 runs: from 23 s (5 atoms, 270 k-points) to 4.7 min (50 atoms, 3×3×3 k-mesh, spin-polarised) on 4 vCPUs, summing to 9.2 min.", "r²SCAN single point, 3 runs (50 atoms): from 51 s (3×3×3 k-mesh, spin-polarised) to 6.0 min (240 k-points) on 16 vCPUs, summing to 12 min.", "r²SCAN single point (50 atoms, 3×3×3 k-mesh, spin-polarised): 6 s on one H100 GPU.", "r²SCAN single point (5 atoms, 2,400 k-points): 1.7 min on 4 vCPUs (Intel Xeon).", "Together these used 4.0 vCPU-hours and 21 s of an H100.", "Its runs, timed or not, include those on the perfect crystal."]}}